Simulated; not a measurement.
{"formula": "Li5AtCl4", "space_group": "P3m1", "property": "relaxed structure and formation energy", "method": {"name": "r²SCAN", "program": "our DFT code", "known_error": "On oxides and halides in our tests, it missed measured formation enthalpies by 0.07 eV per atom and volumes by 1% on average."}, "notes": ["A learned potential took the relaxation's first steps, and DFT finished it. No distortion of lower symmetry was looked for, except any that an order of spins or orbitals brings, so the crystal may be unstable against one.", "The values with spin–orbit coupling rest on a further run, with no atom moved. All the others leave it out. In our tests on six compounds, our DFT code and VASP differed by 0.01 eV per atom on average in the coupling's effect on the formation energy.", "The hull is built from a list of measured and predicted phases of these elements, in the same method. Most of those were relaxed by a learned potential and then loosely by DFT, which in a few left the potential's cell as it was.", "A label such as Li1 counts that element's sites, in the structure's order.", "The formation energy is relative to bcc Li, solid At₂ (a calculated form, as the solid has never been made) and Cl₂ molecules.", "Our list of phases has no other structure of this formula, so none was compared.", "Nearly all the compounds of At from which the hull is built are copies of like elements' compounds, so a missing competing phase is likelier than usual.", "Spin–orbit coupling, left out unless a result names it, is strong in At. In our r²SCAN tests it raised four astatides' formation energies by 0.2 eV per At atom, lowered KAtF₄'s by as much, and narrowed the astatides' gaps by up to 0.9 eV.", "Astatine has no stable isotope, so this crystal is radioactive.", "The gap in r²SCAN is typically 20 to 30% too narrow, by our tests.", "With spin–orbit coupling a gap in r²SCAN is usually too narrow, so it needn't be nearer the real one than the gap without."], "structure": {"cell": {"a": 4.096, "c": 32.189}, "sites": [["Li", "1a", 0, 0, 0], ["Li", "1a", 0, 0, 0.1836], ["Li", "1a", 0, 0, 0.3677], ["Li", "1a", 0, 0, 0.5518], ["Li", "1a", 0, 0, 0.7762], ["Li", "1b", "1/3", "2/3", 0.0915], ["Li", "1b", "1/3", "2/3", 0.2756], ["Li", "1b", "1/3", "2/3", 0.4598], ["Li", "1b", "1/3", "2/3", 0.6433], ["Li", "1b", "1/3", "2/3", 0.8671], ["At", "1a", 0, 0, 0.6852], ["At", "1a", 0, 0, 0.9089], ["Cl", "1a", 0, 0, 0.1099], ["Cl", "1a", 0, 0, 0.2941], ["Cl", "1a", 0, 0, 0.4782], ["Cl", "1b", "1/3", "2/3", 0.0179], ["Cl", "1b", "1/3", "2/3", 0.202], ["Cl", "1b", "1/3", "2/3", 0.3861], ["Cl", "1b", "1/3", "2/3", 0.5703], ["Cl", "1b", "1/3", "2/3", 0.7942]], "relaxed_in": "r²SCAN", "before_relaxation": {"source": "a guess, made by putting other elements into another crystal's structure, with its cell estimated from like compounds, by learned potentials and a fit to DFT's volumes", "space_group": "P3m1", "cell": {"a": 4.061, "c": 32.581}, "sites": [["Li", "1a", 0, 0, 0], ["Li", "1a", 0, 0, 0.1775], ["Li", "1a", 0, 0, 0.3614], ["Li", "1a", 0, 0, 0.5449], ["Li", "1a", 0, 0, 0.7723], ["Li", "1b", "1/3", "2/3", 0.0874], ["Li", "1b", "1/3", "2/3", 0.2688], ["Li", "1b", "1/3", "2/3", 0.4533], ["Li", "1b", "1/3", "2/3", 0.6365], ["Li", "1b", "1/3", "2/3", 0.8621], ["At", "1a", 0, 0, 0.6817], ["At", "1a", 0, 0, 0.907], ["Cl", "1a", 0, 0, 0.1045], ["Cl", "1a", 0, 0, 0.2883], ["Cl", "1a", 0, 0, 0.4731], ["Cl", "1b", "1/3", "2/3", 0.0148], ["Cl", "1b", "1/3", "2/3", 0.1956], ["Cl", "1b", "1/3", "2/3", 0.3808], ["Cl", "1b", "1/3", "2/3", 0.5653], ["Cl", "1b", "1/3", "2/3", 0.7904]]}}, "values": {"formation_energy_eV_per_atom": -1.851, "energy_above_hull_meV_per_atom": 39, "band_gap_eV": 2.82, "gap_is_direct": true, "least_direct_gap_eV": 2.82, "density_g_per_cm3": 2.75, "volume_Å3_per_atom": 23.38, "magnetic_order": "none", "formation_energy_with_spin_orbit_eV_per_atom": -1.827, "band_gap_with_spin_orbit_eV": 1.88, "least_direct_gap_with_spin_orbit_eV": 1.88, "dimensions_of_bonding": 3, "is_polar": true, "nearest_neighbours_Å": {"Li–Cl": 2.35, "Li–At": 2.72}, "neighbours": {"Li1 and Li5": "3 Cl at 2.43 Å and 1 At at 2.93 Å [LiCl₃At tetrahedron, angles 104 to 115°]", "Li2, Li3, Li4, Li6, Li7 and Li8": "4 Cl at 2.37 to 2.44 Å [LiCl₄ tetrahedron, angles 104 to 114°]", "Li9 and Li10": "1 Cl at 2.35 Å and 3 At at 2.72 Å [LiClAt₃ tetrahedron, angles 98 to 120°]", "At1 and At2": "4 Li at 2.72 to 2.93 Å", "Cl1, Cl2, Cl3, Cl4, Cl5, Cl6, Cl7 and Cl8": "4 Li at 2.35 to 2.44 Å"}, "shortest_distances_of_other_pairs_Å": {"Li–Li": 3.76}, "lowest_mixture_of_other_formulas": [{"formula": "LiCl", "space_group": "Fm-3m", "share_of_atoms": 0.8, "formation_energy_eV_per_atom": -2.071, "structure_is_from": "the Materials Project"}, {"formula": "LiAt", "space_group": "P6_3mc", "share_of_atoms": 0.2, "formation_energy_eV_per_atom": -1.168, "structure_is_by_analogy": true}], "energy_above_that_mixture_meV_per_atom": 39}, "notes_on_the_results": {"notes": ["Through its 1 to 4 Cl, each Li shares corners with 3 to 12 Li (Li–Cl–Li 104 to 115°). That count leaves out At.", "The relaxed crystal is itself among the listed phases, one built by analogy with a form of Li₅ICl₄.", "No moments survive from a start with parallel spins.", "The band gap is direct, at Γ."]}, "run_times": {"relaxation_and_ground_state": ["The learned potential PET-MAD, first guess at the structure, which DFT may not use (20 atoms): 10 s on 4 vCPUs (AMD EPYC).", "Our DFT code, r²SCAN single point, 2 runs (20 atoms): 10 s (25 k-points) and 47 s (36 k-points, spin-polarised) on 4 vCPUs (Intel Xeon).", "Our DFT code, r²SCAN single point (20 atoms, 144 k-points): 23 s on 16 vCPUs (Intel Xeon).", "Our DFT code, r²SCAN relaxation (20 atoms, 36 k-points, 8 steps): 37 s on 16 vCPUs (Intel Xeon).", "Our DFT code, r²SCAN single point with band energies (20 atoms, 36 k-points, bands at 26 k-points): 14 s on 16 vCPUs (Intel Xeon).", "Our DFT code, r²SCAN single point with band energies (20 atoms, 36 k-points, bands at 6 k-points): 24 s on 4 vCPUs (Intel Xeon).", "Our DFT code, r²SCAN+SOC single point with band energies, 2 runs (20 atoms, 25 k-points): 86 s (bands at 7 k-points) and 6.4 min (with a search for the band edges over many further k-points) on 16 vCPUs (Intel Xeon).", "Together these used 2.5 vCPU-hours."]}}